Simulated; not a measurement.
{"formula": "CuAg3", "space_group": "P4/nmm", "property": "relaxed structure and formation energy", "method": {"name": "r²SCAN", "program": "dft", "known_error": "On alloys and other crystals with few anions or none in our tests, it missed measured formation enthalpies by 0.05 eV per atom and volumes by 1.5% on average. Its competing phases and elements may have used any of our builds. Put on one zero, their energies agreed within 0.13 meV per atom in nine of ten, but about one magnetic run in fifty ended in another state."}, "notes": ["A learned potential took the relaxation's first steps, and DFT finished it. No distortion of lower symmetry was looked for, except any that an order of spins or orbitals brings, so the crystal may be unstable against one.", "The hull is built from a list of measured and predicted phases of these elements, in the same method. Most of those were relaxed by a learned potential and then loosely by DFT, which in a few left the potential's cell as it was.", "In our tests the cohesive energies of 22 transition metals missed by 0.4 eV per atom on average, and a compound carries its elements' errors in proportion.", "The states at the Fermi level are averaged over about 0.1 eV.", "A label such as Ag1 counts that element's sites, in the structure's order.", "The formation energy is relative to fcc Cu and fcc Ag."], "values": {"formation_energy_eV_per_atom": 0.041, "energy_above_hull_meV_per_atom": 41, "cohesive_energy_eV_per_atom": 3.09, "band_gap_eV": 0.0, "states_at_fermi_level_per_eV_per_atom": 0.27, "unenhanced_sommerfeld_coefficient_mJ_per_K2_per_mol_of_atoms": 0.63, "density_g_per_cm3": 10.16, "volume_Å3_per_atom": 15.83, "magnetic_order": "none", "dimensions_of_bonding": 3, "is_polar": false, "nearest_neighbours_Å": {"Cu–Cu": 2.46, "Cu–Ag": 2.69, "Ag–Ag": 2.87}, "neighbours": {"Cu": "8 Cu (4 at 2.46 and 4 at 2.87 Å) and 4 Ag at 2.69 Å", "Ag1": "12 Ag (4 at 2.87 and 8 at 2.91 Å) [cuboctahedron]", "Ag2": "12 Ag (4 at 2.87 and 8 at 2.91 Å) [cuboctahedron]", "Ag3": "4 Cu at 2.69 Å and 8 Ag (4 at 2.87 and 4 at 2.91 Å)"}, "lowest_mixture_of_other_formulas": [{"formula": "Ag", "share_of_atoms": 0.75}, {"formula": "Cu", "share_of_atoms": 0.25}], "energy_above_that_mixture_meV_per_atom": 41}, "structure": {"origin_choice": 2, "cell": {"a": 2.875, "c": 15.32}, "sites": [["Cu", "2c", 0.25, 0.25, 0.045], ["Ag", "2c", 0.25, 0.25, 0.296], ["Ag", "2c", 0.25, 0.25, 0.568], ["Ag", "2c", 0.25, 0.25, 0.8401]], "relaxed_in": "r²SCAN", "before_relaxation": {"source": "a calculated one from the Open Quantum Materials Database", "space_group": "P4/nmm", "origin_choice": 2, "cell": {"a": 2.889, "c": 15.704}, "sites": [["Cu", "2c", 0.25, 0.25, 0.0461], ["Ag", "2c", 0.25, 0.25, 0.2971], ["Ag", "2c", 0.25, 0.25, 0.5676], ["Ag", "2c", 0.25, 0.25, 0.8384]]}}, "notes_on_the_results": {"notes": ["Learned potentials relaxed some other structures of this formula and put them higher, and DFT didn't calculate them, so one may still be lower. The nearest are in space groups Pm-3m, I4/mmm and P6_3/mmc, and are estimated to lie about 50, 50 and 50 meV per atom higher.", "The relaxed crystal is itself among the listed phases, one from OQMD.", "No lower state came from starting with parallel spins."]}, "run_times": {"relaxation_and_ground_state": ["The learned potential PET-MAD, first guess at the structure, which DFT may not use (8 atoms): 13 s on 4 vCPUs (AMD EPYC).", "r²SCAN single point, 5 runs (8 atoms): from 6 s (288 k-points, light settings) to 11 s (676 k-points) on 4 vCPUs (AMD EPYC), summing to 44 s.", "r²SCAN relaxation (8 atoms, 324 k-points, 5 steps): 18 s on 4 vCPUs (AMD EPYC).", "r²SCAN single point with band energies (8 atoms, 392 k-points, bands at 175 k-points): 17 s on 4 vCPUs (AMD EPYC).", "Together these used 6.1 vCPU-minutes."]}}